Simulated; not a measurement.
{"formula": "Rb2GeO2Se", "space_group": "C2/m", "property": "band gap", "method": {"name": "HSE06, without phonons or spin–orbit coupling, but for the values that name the coupling", "program": "dft", "known_error": "In our tests on 150 semiconductors to which it gave 1 to 4 eV, HSE06 missed the measured gap by 0.3 eV on average, and was up to about 1 eV too narrow in ionic ones."}, "notes": ["HSE06's band edges were sought on its k-mesh, at points where the ground state's bands lie at or near their edges, and where its own levels pointed to a narrower gap. So a place that symmetry doesn't fix is usually taken from those bands, and is only rough.", "Coordinates of k are in the reciprocal axes of the conventional cell."], "structure": {"cell": {"a": 13.052, "b": 6.661, "c": 8.543, "beta": 127.06}, "sites": [["Rb", "4i", 0.0962, 0, 0.307], ["Rb", "4i", 0.3646, 0, 0.2618], ["Ge", "4i", 0.387, 0, 0.8203], ["O", "4g", 0, 0.3093, 0], ["O", "4i", 0.3796, 0, 0.6133], ["Se", "4i", 0.1938, 0, 0.7704]], "relaxed_in": "r²SCAN+rVV10", "starting_structure": "a calculated one from the Open Quantum Materials Database"}, "values": {"band_gap_eV": 3.7, "gap_type": "indirect, but nearly direct", "valence_top_at": "near k = (0, 0.19, 0)", "conduction_bottom_at": "Γ", "least_direct_gap_eV": 3.71, "least_direct_gap_at": "Γ", "band_gap_with_spin_orbit_eV": 3.68}, "ground_state": {"method": "r²SCAN+rVV10", "program": "dft", "energy_above_hull_meV_per_atom": 51, "band_gap_eV": 2.99, "magnetic_order": "none"}, "notes_on_the_results": {"notes": ["At their nearest, the two edges' k-points lie 0.18 Å⁻¹ apart.", "The gap with spin–orbit coupling is HSE06's, less the 0.02 eV that the coupling takes from the gap in r²SCAN on this structure."]}, "run_times": {"this_property": ["HSE06 single point with band energies (12 atoms, 36 k-points, bands at 5 k-points): 19 s on 16 vCPUs (Intel Xeon).", "r²SCAN single point, 2 runs (12 atoms): 10 s (36 k-points) and 24 s (144 k-points) on 4 vCPUs (Intel Xeon).", "r²SCAN single point with band energies (12 atoms, 36 k-points, bands at 77 k-points): 13 s on 16 vCPUs (Intel Xeon).", "r²SCAN single point with band energies (12 atoms, 36 k-points, bands at 14 k-points): 12 s on 4 vCPUs (Intel Xeon).", "r²SCAN+SOC single point with band energies (12 atoms, 36 k-points, with a search for the band edges over many further k-points): 14 s on 16 vCPUs (Intel Xeon).", "Together these used 15 vCPU-minutes.", "Of these, the runs added for a study of the band edges with spin–orbit coupling (methods run: r²SCAN, r²SCAN+SOC) used 10 vCPU-minutes.", "A calculation may also rest on runs that weren't added for it."]}}